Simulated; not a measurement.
{"material": "W on CdTe(001)", "family": "semiconductors under one contact", "design": {"semiconductor": "CdTe", "face": "(001)", "contact": "W"}, "name": "W on CdTe(001)", "semiconductor": "CdTe", "semiconductor_face": "(001)", "contact": "W", "contact_structure": "bcc", "contact_space_group": "Im-3m", "spin": "none, so any magnetic order is left out", "terminating_element": null, "segregated_element": null, "method": "Periodic cells of alternating semiconductor and contact, each with two interfaces and its own orientation of the contact, which takes the strain. The learned potential PET-MAD chose each cell's endings and arrangement. Our DFT code then relaxed all but the semiconductor's middle in r²SCAN (PAW, 480 eV). A barrier joins r²SCAN's Fermi level to the bulk's HSE06 band edges through the electrostatic potential in that middle, with spin–orbit coupling in the valence edge. It and the interface energy are means of the cell's two interfaces. The interface energy is against the bulk semiconductor and the strained contact, whose strain energy is the learned potential's, at the chemical potentials given, which are in the middle of any range that is left free, and against the pure element for any added atoms. That with no reservoir has each cell at the potentials that favour it least, of those that the two crystals allow. A relaxation has settled once its forces are under 0.12 eV/Å and the next step promises under 0.03 eV, or once they are under 0.35 eV/Å and two steps have gained under 0.03 eV.", "check_against_measurements": {"summary": "The calculated electron barriers were compared with 84 published values, for cleanly laid metals and a few silicides on 16 semiconductors, and their difference between two semiconductors under one contact was 0.42 eV off (root mean square), or 0.38 eV without two partly finished cases. Diamond, SiC, GaN and ZnO were then set aside, as their barriers had been 0.6 to 1.2 eV off in separate checks of changing the contact, and on the other eleven it was 0.30 eV off, against 0.58 eV for predicting none, with barriers that were 0.16 eV too low on average, and nearly 0.4 eV on ZnS, ZnTe and CdTe. The difference between two contacts on one III–V crystal was worse than predicting none, and so was that between two nitrides or other such compounds on Si or Ge. On Ge, counting a later comparison, six of the seven contacts that were calculated under 0.35 eV measure 0.49 to 0.60. The ordered alloys, InAs, GaSb, AlSb, AlP, BP, BAs, BeTe, CdSe, the polar faces of CdS, compound contacts on any of these but Si and Ge, hole barriers, interface energies and the effect of changing the face are unchecked.", "properties": {"electron barrier": {"bar": "missed, with an error in a change of 0.42 eV, against a bar of 0.40 and 1.50 for predicting no change, once two partly finished cases are counted", "least_change_taken_as_resolved": "0.45 eV"}}, "failed": {"a barrier's change between two contacts on one III–V crystal": "an error in a change of 0.22 eV, against a bar of 0.40 and 0.17 for predicting no change", "a barrier's change between two nitrides or other such compounds on Si or Ge": "an error in a change of 0.36 eV, against a bar of 0.40 and 0.26 for predicting no change"}}, "notes": ["every interface is clean and at 0 K; the search lets the outer 3 to 4 Å of each crystal mix, which for a reactive metal can take up most or all of the contact, as that may be only 11 Å thick", "the search is short and can miss the lowest arrangement, and the barriers have no image lowering or band bending", "the k-mesh is shifted to leave out the zone's centre, so states at a band's very edge aren't sampled; a negative barrier means that the Fermi level lies in the band, and its size is rough", "VASP supplied the band edges' small steps from the k-mesh to the true extrema, and the spin–orbit shift"], "caution": "Some of these results are doubtful; see the notes after them.", "electron_barrier_eV": 0.7, "hole_barrier_eV": 0.54, "hse06_band_gap_eV": 1.24, "interface_energy_J_per_m2": 2.09, "interface_energy_with_no_reservoir_J_per_m2": 2.42, "values_are": "means over the cells", "cells_without_a_result": 0, "barrier_standard_error_eV": 0.22, "barrier_standard_error_is": "from the difference between a cell's two interfaces", "chemical_potentials_against_the_elements_eV": {"Cd": -0.57, "Te": -0.57, "W": 0.0}, "cells": [{"contact_face": "(110)", "contact_strains_percent": [3.5, -2.4], "area_angstrom2": 86.1, "formula": "Cd28Te34W72", "electron_barrier_eV": 0.54, "hole_barrier_eV": 0.7, "interface_energy_J_per_m2": 1.95, "rough_electron_barriers_at_the_semiconductors_upper_and_lower_faces_from_the_field_in_its_middle_eV": [0.61, 0.47], "depth_of_the_deepest_atom_whose_bonding_differs_from_the_bulks_angstrom": 3.5, "k_mesh": [4, 2, 1], "largest_force_eV_per_angstrom": 0.051, "relaxation_settled": true, "thickest_mixed_layer_angstrom": 0.0, "contact_atoms": 72, "contact_atoms_over_3.6_angstrom_from_the_semiconductors": 48, "structure_from_the_learned_potential": {"lattice_angstrom": [[4.639, 4.639, 0.0], [-9.278, 9.278, 0.0], [-3.658, 2.255, 38.024]], "species": ["W", "W", "W", "W", "W", "W", "W", "W", "W", "W", "W", "W", "W", "W", "W", "W", "W", "W", "W", "W", "W", "W", "W", "W", "Te", "Te", "Te", "Te", "Te", "Cd", "Cd", "Cd", "Cd", "Te", "Te", "Te", "Te", "Cd", "Cd", "Cd", "Cd", "Te", "Te", "Te", "Te", "Cd", "Cd", "Cd", "Cd", "Te", "Te", "Te", "Te", "Cd", "Cd", "Cd", "Cd", "Te", "Te", "Te", "Te", "Cd", "Cd", "Cd", "Cd", "Te", "Te", "Te", "Te", "Cd", "Cd", "Cd", "Cd", "Te", "Te", "Te", "Te", "Cd", "Cd", "Cd", "Cd", "Te", "Te", "Te", "Te", "Te", "W", "W", "W", "W", "W", "W", "W", "W", "W", "W", "W", "W", "W", "W", "W", "W", "W", "W", "W", "W", "W", "W", "W", "W", "W", "W", "W", "W", "W", "W", "W", "W", "W", "W", "W", "W", "W", "W", "W", "W", "W", "W", "W", "W", "W", "W", "W", "W"], "cartesian_positions_angstrom": [[-7.448, 8.199, -15.734], [-5.127, 10.517, -15.725], [-1.273, 2.044, -15.712], [1.444, 1.643, -15.704], [3.752, 3.963, -15.696], [1.049, 4.362, -15.68], [0.666, 7.05, -15.651], [-4.755, 7.825, -15.648], [-1.654, 4.746, -15.631], [-2.43, 10.141, -15.622], [-4.367, 5.123, -15.61], [-2.049, 7.44, -15.602], [-6.325, 9.358, -13.566], [-4.007, 11.729, -13.557], [-0.08, 3.157, -13.532], [2.254, 5.551, -13.499], [0.268, 0.506, -13.51], [2.604, 2.796, -13.484], [-0.85, 8.536, -13.454], [-3.252, 6.312, -13.449], [-2.792, 3.559, -13.392], [-5.958, 6.656, -13.34], [-0.481, 5.85, -13.333], [-3.615, 9.014, -13.325], [-5.299, 10.643, -11.431], [-7.728, 8.464, -11.384], [1.34, 4.147, -11.343], [-2.192, 5.177, -11.15], [-1.874, 9.562, -11.112], [-0.921, 1.834, -11.071], [0.285, 7.486, -10.888], [-4.322, 7.281, -10.869], [-4.588, 13.773, -8.299], [-0.126, 2.507, -8.303], [0.061, 6.571, -8.301], [-4.596, 7.455, -8.16], [-4.59, 11.16, -8.003], [-2.18, 11.561, -6.536], [2.344, 2.323, -6.487], [-2.461, 2.366, -6.558], [-2.247, 6.976, -6.677], [-6.959, 9.278, -4.92], [2.32, 4.639, -4.92], [-2.32, 4.639, -4.92], [-2.32, 9.278, -4.92], [0.0, 9.278, -3.28], [-4.639, 9.278, -3.28], [4.639, 4.639, -3.28], [0.0, 4.639, -3.28], [-4.639, 6.959, -1.64], [-4.639, 11.598, -1.64], [0.0, 2.32, -1.64], [0.0, 6.959, -1.64], [-2.32, 2.32, 0.0], [-2.32, 6.959, 0.0], [-2.32, 11.598, 0.0], [2.32, 2.32, 0.0], [-2.32, 4.639, 1.64], [-2.32, 9.278, 1.64], [-6.959, 9.278, 1.64], [2.32, 4.639, 1.64], [4.639, 4.639, 3.28], [0.0, 4.639, 3.28], [0.0, 9.278, 3.28], [-4.639, 9.278, 3.28], [0.0, 2.32, 4.92], [0.0, 6.959, 4.92], [-4.639, 6.959, 4.92], [-4.639, 11.598, 4.92], [-2.353, 11.674, 6.542], [2.322, 2.259, 6.682], [2.386, 6.825, 6.609], [-2.319, 7.037, 6.443], [-2.609, 9.285, 8.064], [-6.548, 9.2, 8.242], [1.888, 4.605, 8.239], [-1.914, 4.764, 8.183], [0.031, 9.238, 8.42], [-7.446, 9.098, 10.825], [1.928, 4.455, 10.979], [-1.483, 5.366, 10.96], [-5.169, 11.467, 11.114], [0.73, 7.788, 11.184], [-0.304, 1.987, 11.22], [-3.885, 7.891, 11.351], [-1.787, 10.471, 11.41], [-3.371, 12.006, 13.312], [-5.662, 9.713, 13.325], [0.099, 6.189, 13.385], [-2.253, 3.877, 13.391], [0.471, 3.528, 13.423], [-8.367, 10.055, 13.443], [-0.317, 8.95, 13.446], [2.825, 5.825, 13.457], [-6.125, 12.446, 13.469], [-2.596, 6.57, 13.463], [-2.977, 9.273, 13.531], [-5.283, 7.018, 13.541], [-4.539, 10.857, 15.614], [-7.238, 11.231, 15.62], [-4.904, 13.552, 15.623], [-6.852, 8.536, 15.637], [1.259, 7.374, 15.624], [-1.435, 7.756, 15.644], [-0.673, 2.352, 15.636], [-3.761, 5.438, 15.648], [-1.058, 5.046, 15.642], [1.638, 4.674, 15.659], [-1.843, 10.483, 15.698], [-4.158, 8.162, 15.708], [2.811, 5.819, 17.866], [-2.222, 3.893, 17.866], [-3.386, 12.019, 17.891], [-8.4, 10.074, 17.875], [0.492, 3.499, 17.868], [0.096, 6.215, 17.87], [-0.288, 8.92, 17.884], [-5.318, 6.993, 17.902], [-5.706, 9.701, 17.892], [-6.078, 12.39, 17.875], [-2.608, 6.601, 17.889], [-3.0, 9.315, 17.898], [-0.67, 2.342, 20.096], [-1.062, 5.056, 20.099], [-6.864, 8.535, 20.147], [-7.238, 11.228, 20.129], [1.65, 4.659, 20.101], [1.259, 7.374, 20.093], [-3.77, 5.448, 20.117], [-4.164, 8.159, 20.144], [-4.546, 10.857, 20.148], [-4.918, 13.547, 20.127], [-1.45, 7.765, 20.116], [-1.845, 10.48, 20.138]]}, "structure_relaxed_in_r2scan": {"lattice_angstrom": [[4.639, 4.639, 0.0], [-9.278, 9.278, 0.0], [-3.674, 2.256, 38.018]], "species": ["W", "W", "W", "W", "W", "W", "W", "W", "W", "W", "W", "W", "W", "W", "W", "W", "W", "W", "W", "W", "W", "W", "W", "W", "Te", "Te", "Te", "Te", "Te", "Cd", "Cd", "Cd", "Cd", "Te", "Te", "Te", "Te", "Cd", "Cd", "Cd", "Cd", "Te", "Te", "Te", "Te", "Cd", "Cd", "Cd", "Cd", "Te", "Te", "Te", "Te", "Cd", "Cd", "Cd", "Cd", "Te", "Te", "Te", "Te", "Cd", "Cd", "Cd", "Cd", "Te", "Te", "Te", "Te", "Cd", "Cd", "Cd", "Cd", "Te", "Te", "Te", "Te", "Cd", "Cd", "Cd", "Cd", "Te", "Te", "Te", "Te", "Te", "W", "W", "W", "W", "W", "W", "W", "W", "W", "W", "W", "W", "W", "W", "W", "W", "W", "W", "W", "W", "W", "W", "W", "W", "W", "W", "W", "W", "W", "W", "W", "W", "W", "W", "W", "W", "W", "W", "W", "W", "W", "W", "W", "W", "W", "W", "W", "W"], "cartesian_positions_angstrom": [[-7.445, 8.206, -15.728], [-5.12, 10.52, -15.732], [-1.27, 2.051, -15.69], [1.438, 1.654, -15.69], [3.748, 3.98, -15.695], [1.053, 4.362, -15.672], [0.69, 7.046, -15.685], [-4.751, 7.829, -15.676], [-1.645, 4.744, -15.657], [-2.425, 10.142, -15.629], [-4.358, 5.126, -15.634], [-2.042, 7.447, -15.635], [-6.324, 9.355, -13.581], [-4.0, 11.752, -13.569], [-0.036, 3.187, -13.475], [2.243, 5.548, -13.435], [0.268, 0.517, -13.481], [2.63, 2.787, -13.492], [-0.834, 8.545, -13.472], [-3.244, 6.32, -13.46], [-2.785, 3.574, -13.405], [-5.93, 6.636, -13.343], [-0.527, 5.895, -13.407], [-3.584, 9.001, -13.333], [-5.244, 10.605, -11.456], [-7.722, 8.478, -11.384], [1.465, 4.049, -11.271], [-2.103, 5.194, -11.194], [-1.841, 9.534, -11.146], [-0.971, 1.875, -11.077], [0.426, 7.373, -10.972], [-4.337, 7.278, -10.917], [-4.684, 13.817, -8.133], [-0.15, 2.546, -8.308], [0.063, 6.54, -8.314], [-4.602, 7.45, -8.185], [-4.617, 11.191, -8.002], [-2.193, 11.553, -6.558], [2.324, 2.32, -6.495], [-2.481, 2.384, -6.576], [-2.244, 6.978, -6.711], [-6.959, 9.278, -4.92], [2.32, 4.639, -4.92], [-2.32, 4.639, -4.92], [-2.32, 9.278, -4.92], [0.0, 9.278, -3.28], [-4.639, 9.278, -3.28], [4.639, 4.639, -3.28], [0.0, 4.639, -3.28], [-4.639, 6.959, -1.64], [-4.639, 11.598, -1.64], [0.0, 2.32, -1.64], [0.0, 6.959, -1.64], [-2.32, 2.32, 0.0], [-2.32, 6.959, 0.0], [-2.32, 11.598, 0.0], [2.32, 2.32, 0.0], [-2.32, 4.639, 1.64], [-2.32, 9.278, 1.64], [-6.959, 9.278, 1.64], [2.32, 4.639, 1.64], [4.639, 4.639, 3.28], [0.0, 4.639, 3.28], [0.0, 9.278, 3.28], [-4.639, 9.278, 3.28], [0.0, 2.32, 4.92], [0.0, 6.959, 4.92], [-4.639, 6.959, 4.92], [-4.639, 11.598, 4.92], [-2.367, 11.661, 6.558], [2.313, 2.257, 6.705], [2.387, 6.847, 6.626], [-2.318, 7.049, 6.455], [-2.581, 9.283, 8.086], [-6.535, 9.19, 8.245], [1.974, 4.613, 8.254], [-1.872, 4.782, 8.202], [0.073, 9.289, 8.378], [-7.422, 9.068, 10.859], [1.836, 4.494, 11.029], [-1.411, 5.309, 11.001], [-5.192, 11.478, 11.131], [0.75, 7.776, 11.172], [-0.326, 1.964, 11.2], [-3.899, 7.876, 11.358], [-1.794, 10.46, 11.43], [-3.403, 12.018, 13.31], [-5.698, 9.727, 13.314], [0.082, 6.202, 13.366], [-2.306, 3.886, 13.379], [0.441, 3.524, 13.407], [-8.382, 10.051, 13.434], [-0.339, 8.952, 13.45], [2.845, 5.814, 13.449], [-6.151, 12.454, 13.46], [-2.6, 6.566, 13.447], [-2.989, 9.255, 13.537], [-5.301, 7.021, 13.554], [-4.56, 10.865, 15.604], [-7.259, 11.239, 15.616], [-4.931, 13.558, 15.624], [-6.872, 8.541, 15.649], [1.248, 7.374, 15.624], [-1.445, 7.747, 15.656], [-0.692, 2.355, 15.646], [-3.772, 5.433, 15.645], [-1.066, 5.042, 15.65], [1.608, 4.684, 15.671], [-1.862, 10.487, 15.702], [-4.172, 8.161, 15.699], [2.796, 5.832, 17.862], [-2.24, 3.898, 17.873], [-3.404, 12.03, 17.882], [-8.42, 10.084, 17.881], [0.478, 3.506, 17.872], [0.085, 6.217, 17.888], [-0.298, 8.923, 17.878], [-5.32, 6.992, 17.894], [-5.722, 9.708, 17.882], [-6.096, 12.399, 17.87], [-2.616, 6.604, 17.882], [-3.011, 9.321, 17.89], [-0.691, 2.355, 20.094], [-1.074, 5.063, 20.103], [-6.87, 8.539, 20.118], [-7.247, 11.232, 20.114], [1.636, 4.665, 20.099], [1.243, 7.383, 20.1], [-3.777, 5.453, 20.112], [-4.173, 8.157, 20.128], [-4.555, 10.863, 20.13], [-4.931, 13.554, 20.113], [-1.461, 7.772, 20.098], [-1.853, 10.48, 20.119]]}}, {"contact_face": "(110)", "contact_strains_percent": [3.5, -2.4], "area_angstrom2": 86.1, "formula": "Cd27Te33W72", "electron_barrier_eV": 0.97, "hole_barrier_eV": 0.27, "interface_energy_J_per_m2": 2.05, "rough_electron_barriers_at_the_semiconductors_upper_and_lower_faces_from_the_field_in_its_middle_eV": [1.58, 0.37], "depth_of_the_deepest_atom_whose_bonding_differs_from_the_bulks_angstrom": 3.4, "k_mesh": [4, 4, 1], "largest_force_eV_per_angstrom": 0.063, "relaxation_settled": true, "thickest_mixed_layer_angstrom": 0.0, "contact_atoms": 72, "contact_atoms_over_3.6_angstrom_from_the_semiconductors": 48, "structure_from_the_learned_potential": {"lattice_angstrom": [[9.278, 0.0, 0.0], [0.0, 9.278, 0.0], [-3.078, 2.188, 37.923]], "species": ["W", "W", "W", "W", "W", "W", "W", "W", "W", "W", "W", "W", "W", "W", "W", "W", "W", "W", "W", "W", "W", "W", "W", "W", "Te", "Te", "Te", "Te", "Te", "Cd", "Cd", "Cd", "Te", "Te", "Te", "Te", "Cd", "Cd", "Cd", "Cd", "Te", "Te", "Te", "Te", "Cd", "Cd", "Cd", "Cd", "Te", "Te", "Te", "Te", "Cd", "Cd", "Cd", "Cd", "Te", "Te", "Te", "Te", "Cd", "Cd", "Cd", "Cd", "Te", "Te", "Te", "Te", "Cd", "Cd", "Cd", "Cd", "Te", "Te", "Te", "Te", "Cd", "Cd", "Cd", "Cd", "Te", "Te", "Te", "Te", "W", "W", "W", "W", "W", "W", "W", "W", "W", "W", "W", "W", "W", "W", "W", "W", "W", "W", "W", "W", "W", "W", "W", "W", "W", "W", "W", "W", "W", "W", "W", "W", "W", "W", "W", "W", "W", "W", "W", "W", "W", "W", "W", "W", "W", "W", "W", "W"], "cartesian_positions_angstrom": [[1.597, 7.872, -15.863], [8.558, 6.295, -15.853], [6.255, 1.682, -15.816], [1.62, 4.771, -15.825], [8.584, 3.248, -15.823], [6.256, 4.777, -15.808], [3.929, 0.142, -15.807], [1.618, 1.68, -15.804], [8.564, 0.143, -15.81], [6.241, 7.873, -15.789], [3.94, 6.32, -15.791], [3.925, 3.235, -15.777], [8.589, 7.783, -13.712], [8.567, 1.741, -13.668], [1.588, 6.348, -13.67], [3.836, 7.894, -13.658], [3.992, 1.694, -13.622], [3.945, 4.789, -13.612], [6.247, 3.234, -13.603], [8.609, 4.772, -13.603], [1.558, 0.125, -13.58], [6.284, 0.132, -13.513], [6.245, 6.332, -13.514], [1.602, 3.214, -13.501], [8.54, 0.038, -11.524], [5.28, 7.87, -11.393], [2.385, 1.507, -11.391], [2.158, 5.0, -11.364], [6.979, 4.699, -11.332], [5.456, 1.804, -11.071], [4.432, 4.804, -9.17], [9.215, 4.734, -9.115], [4.81, 2.207, -8.321], [0.052, 2.142, -8.324], [9.164, 7.285, -8.23], [4.489, 7.245, -8.018], [7.132, 2.319, -6.551], [6.902, 6.948, -6.553], [2.26, 2.299, -6.576], [2.117, 6.951, -6.528], [6.959, 4.639, -4.92], [6.959, 9.278, -4.92], [2.32, 4.639, -4.92], [2.32, 9.278, -4.92], [0.0, 0.0, -3.28], [0.0, 4.639, -3.28], [4.639, 0.0, -3.28], [4.639, 4.639, -3.28], [0.0, 2.32, -1.64], [0.0, 6.959, -1.64], [4.639, 2.32, -1.64], [4.639, 6.959, -1.64], [2.32, 6.959, 0.0], [2.32, 2.32, 0.0], [6.959, 6.959, 0.0], [6.959, 2.32, 0.0], [2.32, 9.278, 1.64], [2.32, 4.639, 1.64], [6.959, 9.278, 1.64], [6.959, 4.639, 1.64], [4.639, 4.639, 3.28], [4.639, 0.0, 3.28], [9.278, 4.639, 3.28], [9.278, 0.0, 3.28], [4.639, 6.959, 4.92], [4.639, 2.32, 4.92], [9.278, 6.959, 4.92], [9.278, 2.32, 4.92], [6.898, 2.319, 6.617], [6.889, 6.958, 6.604], [2.259, 2.318, 6.618], [2.251, 6.956, 6.603], [7.524, 4.652, 8.076], [2.886, 4.652, 8.077], [2.884, 9.262, 8.075], [7.522, 9.264, 8.076], [1.927, 4.645, 10.596], [6.566, 4.64, 10.596], [6.57, 0.001, 10.598], [1.94, 9.267, 10.599], [0.02, 6.96, 10.943], [4.663, 6.959, 10.943], [3.985, 2.322, 10.973], [8.628, 2.322, 10.973], [0.873, 5.419, 13.189], [5.512, 5.419, 13.189], [0.872, 8.505, 13.191], [5.511, 8.505, 13.19], [7.792, 0.776, 13.194], [3.152, 0.776, 13.194], [7.789, 3.869, 13.195], [3.15, 3.869, 13.196], [3.151, 6.963, 13.212], [7.79, 6.963, 13.213], [5.523, 2.324, 13.226], [0.885, 2.324, 13.227], [7.823, 2.323, 15.4], [3.183, 2.323, 15.402], [5.483, 6.962, 15.4], [0.845, 6.962, 15.401], [3.171, 5.42, 15.402], [7.811, 5.419, 15.402], [3.172, 8.504, 15.404], [0.855, 0.779, 15.404], [5.493, 0.779, 15.402], [7.812, 8.504, 15.402], [0.854, 3.867, 15.405], [5.492, 3.867, 15.404], [0.856, 2.324, 17.638], [5.494, 2.325, 17.634], [3.172, 3.87, 17.636], [0.855, 5.416, 17.638], [7.813, 3.871, 17.634], [5.49, 5.416, 17.634], [3.17, 6.963, 17.636], [0.853, 8.509, 17.637], [7.81, 6.961, 17.633], [5.492, 8.509, 17.634], [3.171, 0.777, 17.636], [7.813, 0.777, 17.631], [0.853, 3.874, 19.88], [5.494, 3.872, 19.872], [3.168, 5.416, 19.886], [0.856, 6.964, 19.88], [7.819, 5.416, 19.878], [5.491, 6.96, 19.871], [3.165, 8.512, 19.881], [0.857, 0.779, 19.876], [7.818, 8.508, 19.872], [5.484, 0.779, 19.864], [3.172, 2.325, 19.886], [7.81, 2.329, 19.875]]}, "structure_relaxed_in_r2scan": {"lattice_angstrom": [[9.278, 0.0, 0.0], [0.0, 9.278, 0.0], [-3.066, 2.192, 37.93]], "species": ["W", "W", "W", "W", "W", "W", "W", "W", "W", "W", "W", "W", "W", "W", "W", "W", "W", "W", "W", "W", "W", "W", "W", "W", "Te", "Te", "Te", "Te", "Te", "Cd", "Cd", "Cd", "Te", "Te", "Te", "Te", "Cd", "Cd", "Cd", "Cd", "Te", "Te", "Te", "Te", "Cd", "Cd", "Cd", "Cd", "Te", "Te", "Te", "Te", "Cd", "Cd", "Cd", "Cd", "Te", "Te", "Te", "Te", "Cd", "Cd", "Cd", "Cd", "Te", "Te", "Te", "Te", "Cd", "Cd", "Cd", "Cd", "Te", "Te", "Te", "Te", "Cd", "Cd", "Cd", "Cd", "Te", "Te", "Te", "Te", "W", "W", "W", "W", "W", "W", "W", "W", "W", "W", "W", "W", "W", "W", "W", "W", "W", "W", "W", "W", "W", "W", "W", "W", "W", "W", "W", "W", "W", "W", "W", "W", "W", "W", "W", "W", "W", "W", "W", "W", "W", "W", "W", "W", "W", "W", "W", "W"], "cartesian_positions_angstrom": [[1.576, 7.871, -15.886], [8.552, 6.293, -15.856], [6.25, 1.676, -15.835], [1.607, 4.77, -15.836], [8.578, 3.243, -15.829], [6.253, 4.775, -15.818], [3.92, 0.135, -15.817], [1.605, 1.67, -15.809], [8.56, 0.136, -15.828], [6.235, 7.872, -15.798], [3.931, 6.312, -15.808], [3.923, 3.232, -15.794], [8.605, 7.784, -13.722], [8.548, 1.754, -13.685], [1.58, 6.345, -13.701], [3.816, 7.866, -13.677], [3.991, 1.691, -13.641], [3.929, 4.778, -13.656], [6.247, 3.227, -13.632], [8.598, 4.767, -13.578], [1.589, 0.119, -13.624], [6.265, 0.125, -13.584], [6.259, 6.313, -13.569], [1.589, 3.212, -13.551], [8.511, 0.063, -11.547], [5.276, 7.872, -11.45], [2.393, 1.531, -11.429], [2.029, 5.021, -11.41], [6.888, 4.683, -11.347], [5.467, 1.842, -11.129], [4.57, 4.751, -8.914], [9.217, 4.702, -9.009], [4.798, 2.113, -8.315], [0.033, 2.095, -8.316], [9.174, 7.286, -8.262], [4.504, 7.268, -8.032], [7.112, 2.319, -6.532], [6.929, 6.958, -6.544], [2.216, 2.306, -6.543], [2.111, 6.954, -6.526], [6.959, 4.639, -4.92], [6.959, 9.278, -4.92], [2.32, 4.639, -4.92], [2.32, 9.278, -4.92], [0.0, 0.0, -3.28], [0.0, 4.639, -3.28], [4.639, 0.0, -3.28], [4.639, 4.639, -3.28], [0.0, 2.32, -1.64], [0.0, 6.959, -1.64], [4.639, 2.32, -1.64], [4.639, 6.959, -1.64], [2.32, 6.959, 0.0], [2.32, 2.32, 0.0], [6.959, 6.959, 0.0], [6.959, 2.32, 0.0], [2.32, 9.278, 1.64], [2.32, 4.639, 1.64], [6.959, 9.278, 1.64], [6.959, 4.639, 1.64], [4.639, 4.639, 3.28], [4.639, 0.0, 3.28], [9.278, 4.639, 3.28], [9.278, 0.0, 3.28], [4.639, 6.959, 4.92], [4.639, 2.32, 4.92], [9.278, 6.959, 4.92], [9.278, 2.32, 4.92], [6.902, 2.321, 6.621], [6.89, 6.959, 6.601], [2.262, 2.321, 6.621], [2.252, 6.96, 6.601], [7.571, 4.658, 8.08], [2.934, 4.66, 8.079], [2.934, 9.261, 8.079], [7.574, 9.26, 8.078], [1.931, 4.648, 10.605], [6.568, 4.638, 10.607], [6.572, -0.001, 10.605], [1.933, 9.281, 10.605], [0.042, 6.965, 10.962], [4.683, 6.959, 10.964], [3.956, 2.323, 11.009], [8.598, 2.325, 11.006], [0.879, 5.41, 13.2], [5.522, 5.412, 13.204], [0.88, 8.513, 13.199], [5.517, 8.516, 13.202], [7.768, 0.764, 13.21], [3.133, 0.764, 13.211], [7.779, 3.881, 13.209], [3.13, 3.884, 13.213], [3.142, 6.962, 13.226], [7.787, 6.965, 13.227], [5.516, 2.325, 13.239], [0.88, 2.322, 13.235], [7.832, 2.325, 15.406], [3.191, 2.325, 15.409], [5.478, 6.962, 15.404], [0.84, 6.963, 15.411], [3.163, 5.423, 15.399], [7.805, 5.423, 15.402], [3.162, 8.504, 15.402], [0.858, 0.783, 15.4], [5.495, 0.782, 15.403], [7.805, 8.504, 15.396], [0.86, 3.865, 15.403], [5.499, 3.864, 15.402], [0.859, 2.325, 17.64], [5.498, 2.326, 17.638], [3.178, 3.87, 17.636], [0.859, 5.418, 17.634], [7.817, 3.873, 17.63], [5.491, 5.418, 17.633], [3.181, 6.966, 17.641], [0.85, 8.509, 17.633], [7.814, 6.959, 17.637], [5.496, 8.508, 17.63], [3.173, 0.776, 17.632], [7.817, 0.779, 17.632], [0.858, 3.876, 19.872], [5.5, 3.873, 19.865], [3.169, 5.418, 19.887], [0.861, 6.962, 19.867], [7.822, 5.412, 19.872], [5.498, 6.961, 19.862], [3.167, 8.514, 19.87], [0.861, 0.778, 19.87], [7.821, 8.507, 19.869], [5.483, 0.778, 19.859], [3.179, 2.327, 19.88], [7.821, 2.328, 19.87]]}}, {"contact_face": "(310)", "contact_strains_percent": [3.5, -1.8], "area_angstrom2": 64.6, "formula": "Cd21Te26W50", "electron_barrier_eV": 0.59, "hole_barrier_eV": 0.65, "interface_energy_J_per_m2": 2.26, "rough_electron_barriers_at_the_semiconductors_upper_and_lower_faces_from_the_field_in_its_middle_eV": [0.82, 0.36], "depth_of_the_deepest_atom_whose_bonding_differs_from_the_bulks_angstrom": 3.5, "k_mesh": [4, 4, 1], "largest_force_eV_per_angstrom": 0.083, "relaxation_settled": true, "thickest_mixed_layer_angstrom": 0.0, "contact_atoms": 50, "contact_atoms_over_3.6_angstrom_from_the_semiconductors": 28, "structure_from_the_learned_potential": {"lattice_angstrom": [[4.639, 4.639, 0.0], [-9.278, 4.639, 0.0], [-0.864, -2.38, 37.473]], "species": ["W", "W", "W", "W", "W", "W", "W", "W", "W", "W", "W", "W", "W", "W", "Te", "Te", "Te", "Cd", "Te", "Cd", "Cd", "Te", "Te", "Te", "Cd", "Cd", "Cd", "Te", "Te", "Te", "Cd", "Cd", "Cd", "Te", "Te", "Te", "Cd", "Cd", "Cd", "Te", "Te", "Te", "Cd", "Cd", "Cd", "Te", "Te", "Te", "Cd", "Cd", "Cd", "Te", "Te", "Te", "Cd", "Cd", "Te", "Te", "Cd", "Te", "Te", "W", "W", "W", "W", "W", "W", "W", "W", "W", "W", "W", "W", "W", "W", "W", "W", "W", "W", "W", "W", "W", "W", "W", "W", "W", "W", "W", "W", "W", "W", "W", "W", "W", "W", "W", "W"], "cartesian_positions_angstrom": [[0.876, 5.7, -15.48], [-3.734, 8.006, -15.474], [-6.07, 5.672, -15.473], [-1.435, 3.37, -15.454], [2.943, 3.639, -14.518], [-3.976, 3.6, -14.486], [-1.663, 5.91, -14.484], [0.622, 1.316, -14.438], [-4.242, 6.178, -13.497], [0.416, 3.988, -13.485], [-2.058, 1.529, -13.487], [-6.535, 3.833, -13.474], [-4.467, 8.68, -12.655], [-6.737, 6.427, -12.65], [-0.029, 6.597, -12.28], [-2.328, 4.263, -12.276], [2.318, 4.253, -11.212], [-0.097, 1.994, -11.196], [-7.122, 4.428, -10.738], [-4.558, 6.376, -10.612], [0.473, 4.824, -8.798], [-0.063, 2.201, -8.311], [-4.596, 2.755, -8.218], [-4.608, 7.29, -8.065], [-2.374, 2.335, -6.517], [-2.243, 6.939, -6.572], [2.354, 2.25, -6.581], [-2.32, 4.639, -4.92], [-6.959, 4.639, -4.92], [2.32, 4.639, -4.92], [0.0, 0.0, -3.28], [0.0, 4.639, -3.28], [-4.639, 4.639, -3.28], [0.0, 2.32, -1.64], [0.0, 6.959, -1.64], [-4.639, 6.959, -1.64], [-2.32, 6.959, 0.0], [2.32, 2.32, 0.0], [-2.32, 2.32, 0.0], [-6.959, 4.639, 1.64], [2.32, 4.639, 1.64], [-2.32, 4.639, 1.64], [0.0, 4.639, 3.28], [-4.639, 4.639, 3.28], [0.0, 0.0, 3.28], [0.0, 6.959, 4.92], [-4.639, 6.959, 4.92], [0.0, 2.32, 4.92], [2.339, 2.314, 6.636], [-2.274, 2.116, 6.59], [-2.335, 6.986, 6.494], [-7.367, 4.564, 8.169], [2.192, 4.58, 8.295], [-2.068, 4.695, 8.19], [-4.745, 4.296, 8.648], [3.214, 4.993, 10.984], [-3.628, 2.279, 10.884], [-5.55, 6.62, 10.926], [-2.788, 5.291, 10.922], [0.076, 3.277, 11.882], [-2.314, 8.072, 11.954], [-7.112, 5.95, 13.114], [-0.226, 5.89, 13.124], [-4.873, 8.176, 13.151], [-2.559, 3.528, 13.174], [-0.452, 1.428, 13.971], [-2.752, 6.053, 14.002], [1.868, 3.801, 14.037], [-5.081, 3.78, 14.067], [-5.32, 6.322, 15.01], [-3.007, 1.671, 15.004], [-7.638, 4.03, 15.025], [-0.676, 4.008, 15.039], [1.389, 1.937, 16.012], [-0.936, 6.576, 16.018], [3.724, 4.256, 16.04], [-3.237, 4.254, 16.05], [1.174, 4.475, 17.023], [-3.46, 6.797, 17.025], [-1.14, 2.15, 17.015], [-5.787, 4.479, 17.031], [-1.379, 4.707, 18.017], [-6.016, 7.028, 18.007], [-3.696, 2.384, 18.01], [-8.338, 4.71, 18.015], [-3.936, 4.944, 19.016], [0.708, 2.622, 19.016], [-1.614, 7.263, 19.012], [3.028, 4.94, 19.02], [-6.484, 5.174, 20.011], [-1.85, 2.854, 20.003], [-4.166, 7.497, 20.025], [0.474, 5.178, 20.003], [0.241, 0.762, 21.01], [-4.391, 3.081, 20.999], [2.569, 3.088, 21.009], [-2.07, 5.401, 21.002]]}, "structure_relaxed_in_r2scan": {"lattice_angstrom": [[4.639, 4.639, 0.0], [-9.278, 4.639, 0.0], [-0.818, -2.398, 37.47]], "species": ["W", "W", "W", "W", "W", "W", "W", "W", "W", "W", "W", "W", "W", "W", "Te", "Te", "Te", "Cd", "Te", "Cd", "Cd", "Te", "Te", "Te", "Cd", "Cd", "Cd", "Te", "Te", "Te", "Cd", "Cd", "Cd", "Te", "Te", "Te", "Cd", "Cd", "Cd", "Te", "Te", "Te", "Cd", "Cd", "Cd", "Te", "Te", "Te", "Cd", "Cd", "Cd", "Te", "Te", "Te", "Cd", "Cd", "Te", "Te", "Cd", "Te", "Te", "W", "W", "W", "W", "W", "W", "W", "W", "W", "W", "W", "W", "W", "W", "W", "W", "W", "W", "W", "W", "W", "W", "W", "W", "W", "W", "W", "W", "W", "W", "W", "W", "W", "W", "W", "W"], "cartesian_positions_angstrom": [[0.873, 5.691, -15.477], [-3.746, 7.999, -15.475], [-6.082, 5.675, -15.467], [-1.446, 3.367, -15.448], [2.942, 3.636, -14.501], [-3.993, 3.63, -14.498], [-1.691, 5.91, -14.494], [0.622, 1.3, -14.421], [-4.249, 6.173, -13.509], [0.476, 3.959, -13.462], [-2.058, 1.481, -13.484], [-6.541, 3.82, -13.474], [-4.477, 8.661, -12.637], [-6.732, 6.439, -12.613], [-0.04, 6.585, -12.316], [-2.302, 4.228, -12.345], [2.302, 4.272, -11.208], [-0.087, 1.983, -11.243], [-7.091, 4.39, -10.749], [-4.612, 6.433, -10.596], [0.384, 4.824, -8.802], [-0.07, 2.196, -8.334], [-4.593, 2.774, -8.238], [-4.595, 7.331, -8.029], [-2.39, 2.333, -6.527], [-2.22, 6.94, -6.569], [2.353, 2.248, -6.59], [-2.32, 4.639, -4.92], [-6.959, 4.639, -4.92], [2.32, 4.639, -4.92], [0.0, 0.0, -3.28], [0.0, 4.639, -3.28], [-4.639, 4.639, -3.28], [0.0, 2.32, -1.64], [0.0, 6.959, -1.64], [-4.639, 6.959, -1.64], [-2.32, 6.959, 0.0], [2.32, 2.32, 0.0], [-2.32, 2.32, 0.0], [-6.959, 4.639, 1.64], [2.32, 4.639, 1.64], [-2.32, 4.639, 1.64], [0.0, 4.639, 3.28], [-4.639, 4.639, 3.28], [0.0, 0.0, 3.28], [0.0, 6.959, 4.92], [-4.639, 6.959, 4.92], [0.0, 2.32, 4.92], [2.328, 2.326, 6.629], [-2.271, 2.151, 6.603], [-2.337, 6.986, 6.506], [-7.38, 4.576, 8.177], [2.167, 4.6, 8.284], [-2.044, 4.698, 8.206], [-4.734, 4.361, 8.523], [3.207, 5.031, 10.978], [-3.682, 2.304, 10.919], [-5.604, 6.639, 10.919], [-2.911, 5.289, 10.967], [0.057, 3.283, 11.882], [-2.373, 8.09, 11.971], [-7.133, 5.944, 13.128], [-0.222, 5.846, 13.151], [-4.901, 8.202, 13.169], [-2.543, 3.564, 13.207], [-0.486, 1.445, 14.0], [-2.767, 6.061, 14.013], [1.834, 3.842, 14.058], [-5.106, 3.807, 14.053], [-5.317, 6.322, 15.01], [-3.009, 1.677, 15.034], [-7.633, 4.018, 15.02], [-0.679, 3.998, 15.069], [1.405, 1.921, 16.031], [-0.918, 6.573, 16.03], [3.734, 4.244, 16.058], [-3.232, 4.249, 16.059], [1.182, 4.471, 17.035], [-3.453, 6.79, 17.021], [-1.138, 2.139, 17.028], [-5.771, 4.472, 17.024], [-1.361, 4.696, 18.018], [-6.001, 7.022, 18.007], [-3.682, 2.381, 18.012], [-8.32, 4.7, 18.016], [-3.914, 4.942, 19.017], [0.732, 2.606, 19.028], [-1.594, 7.256, 19.016], [3.045, 4.929, 19.033], [-6.456, 5.163, 20.022], [-1.817, 2.836, 20.001], [-4.135, 7.484, 20.025], [0.501, 5.159, 20.006], [0.278, 0.736, 21.015], [-4.359, 3.062, 20.977], [2.613, 3.063, 21.007], [-2.039, 5.385, 20.985]]}}], "notes_on_the_results": {"notes": ["in cells 1, 2 and 3 the two interfaces together are rich in the semiconductor's anions, as the search could choose among a face's endings and add atoms; a real contact with fewer to draw on could have another barrier", "at hole barriers under −0.04 eV the Fermi level is inside r²SCAN's own valence band, whose holes may hold the barrier up", "the search could add or remove atoms at the chemical potentials given, as if from a reservoir, and the interface energy includes what that gained; had the two crystals been their only source, with pure elements left over, the same cells would give 2.42 J/m², or less if those elements reacted in turn", "the calculated gap is 0.2 to 0.4 eV narrower than the measured one"]}, "run_times": ["structure search with the learned potential PET-MAD, 5 runs (66 to 134 atoms): 373 to 690 s each on 16 vCPUs (AMD EPYC).", "r²SCAN relaxation in our DFT code, 3 runs (97 to 134 atoms): 160 to 328 s each on 16 vCPUs (AMD EPYC).", "r²SCAN single point in our DFT code (134 atoms): 787 s on 16 vCPUs (AMD EPYC).", "r²SCAN single point in our DFT code (132 atoms): 265 s on 60 vCPUs (AMD EPYC).", "r²SCAN single point in our DFT code (97 atoms): 204 s on 16 vCPUs (AMD EPYC)."]}